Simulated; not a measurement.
{"formula": "AuAlSe2", "space_group": "Ibam", "property": "point defect", "of": {"defect": "Si on Al's site"}, "method": {"name": "r²SCAN+rVV10 supercell at one k-point, searched from several starting structures in PBEsol, corrected for its size, and set against HSE06's band edges", "program": "VASP 6.6.1, with our DFT code for the band edges and the permittivity, and pydefect 0.10.1 for the correction"}, "notes": ["Charges from +1 to −1 were calculated, in a supercell of 48 atoms whose images lie 11.3 Å apart. There, at one mean-value k-point, away from Γ, VASP relaxed ten defect structures with PBEsol, and then, with r²SCAN+rVV10, the best at each charge that the defect held. A relaxation stops, often at its first step in the second functional, once it is predicted to gain under 4 meV more in the first or 8 meV in the second, and that gain is counted. One that runs out of steps may have up to 50 meV left. The size correction (after Kumagai and Oba) uses a static permittivity of 5.9 to 9.5 by axis.", "The remaining notes are on the crystal's structure and ground state.", "The gap in r²SCAN+rVV10 is typically 20 to 30% too narrow, by our tests.", "With spin–orbit coupling a gap in r²SCAN+rVV10 is usually too narrow, so it needn't be nearer the real one than the gap without."], "caution": "Some of these results are doubtful; see the notes after them.", "structure": {"cell": {"a": 6.598, "b": 9.407, "c": 6.189}, "sites": [["Au", "4c", 0, 0, 0], ["Al", "4b", 0.5, 0, 0.25], ["Se", "8j", 0.1911, 0.3551, 0]], "relaxed_in": "r²SCAN+rVV10", "starting_structure": "a guess, made by putting other elements into another crystal's structure, and relaxing or resizing it with learned potentials"}, "values": {"host_band_gap_eV": 2.03, "stable_charges": [1, 0, -1], "transition_levels": [{"charges": "+1/0", "above_valence_band_eV": 1.2, "below_conduction_band_eV": 0.83}, {"charges": "0/-1", "above_valence_band_eV": 1.27, "below_conduction_band_eV": 0.76}], "formation_energy_with_fermi_level_at_valence_band_top_eV": {"+1": 0.58, "0": 1.78, "-1": 3.05}, "formation_energy_with_fermi_level_in_mid_gap_eV": 1.6, "growth_for_these_energies": {"favours_the_defect": "most", "chemical_potentials_from_elements_at_0_K_eV": {"Si": -1.16, "Al": -2.23}, "in_equilibrium_with": ["elemental Au", "solid AuSe from the Materials Project", "solid Al₂Se₃ (structure by analogy)", "solid SiSe₂ (structure by analogy)"]}, "unpaired_electrons": {"+1": 0, "0": 1, "-1": 0}, "capture_of_a_carrier": {"charge_before": 0, "captures": "hole", "zero_phonon_line_eV": 1.2, "relaxation_energy_eV": 0.56, "mean_phonon_energy_meV": 19, "huang_rhys_factor": 29.4, "classical_barrier_to_nonradiative_capture_eV": 0.18, "emission_peak_if_radiative_eV": 0.64, "emission_width_at_300_K_eV": 0.41}}, "ground_state": {"method": "r²SCAN+rVV10", "program": "our DFT code", "energy_above_hull_meV_per_atom": 1, "magnetic_order": "none"}, "notes_on_the_results": {"notes": ["Aligned by the mean electrostatic potential, HSE06's valence-band top lies 0.30 eV below r²SCAN+rVV10's, and its conduction-band bottom 0.14 eV above r²SCAN+rVV10's, whose gap is 1.60 eV with the supercell's settings. These values leave out spin–orbit coupling, which narrows the ground state's gap by 0.13 eV. Unless it is said below, a deep level stays put while those edges move, so its depth changes by that edge's shift.", "At a charge of +1, it has 4 Se at 2.32 Å, where Al had 4 Se at 2.42 Å. At a charge of 0, with one unpaired electron and 69% of the atoms' spin on one Si and two Se, it has 4 Se at 2.40 to 2.50 Å, where Al had 4 Se at 2.42 Å, and lies 0.3 Å off the site. At a charge of −1, it has 4 Se at 2.52 to 2.75 Å and 1 Al at 3.07 Å, where Al had 4 Se at 2.42 Å and 1 Al at 3.09 Å, and lies 0.6 Å off the site.", "At a charge of 0 the defect can capture a hole from the valence-band top, which frees 1.20 eV. The atoms then move, by 5.4 amu^½ Å in mass-weighted distance, and give 0.56 eV to phonons, so the emission peaks at 0.64 eV. Of that relaxation, 0.04 eV is the correction for the cell's size, mostly for the ions' polarisation beyond it. The motion and its forces are only those within the cell. By the forces that set off that motion, the phonons' mean energy is 19 meV, and so the Huang–Rhys factor is 29. That makes the band 0.24 eV wide at half its height in the cold, and 0.41 eV at 300 K. The two states' parabolas cross 0.18 eV up, which is the classical barrier to capture without light. Any error in HSE06's gap passes into these energies. Stiff modes rule the phonons' mean energy, so the Huang–Rhys factor is a lower bound. In our tests in GaN, this method's emission peaks were 0.15 to 0.9 eV too low.", "The charge 0 is stable by only 0.03 eV, which is within this method's error, so it may not be stable at all. Only the nearest neighbours are listed, so longer bonds may be left out.", "The remaining notes are on the crystal's structure and ground state.", "Only estimates put some other structures of this formula higher, so one may still be lower. They rest partly on a stored DFT result in our DFT code's r²SCAN+D4, shifted by a fit to the scale of our DFT code's r²SCAN+rVV10, and partly on a structure that a learned potential relaxed, and DFT didn't."], "on_the_method": {"known_error": "Twenty donors' levels were 0.15 eV from measured ones on average, but the seven deeper than 0.1 eV were 0.4 off and the worst 1.4; formation energies were 0.5 eV off for Schottky and Frenkel pairs, nearly all in halides, and a like calculation of neutral oxygen vacancies was 0.8 eV off."}}, "run_times": {"this_property": ["Our DFT code, r²SCAN single point, 2 runs (8 atoms): 5 s (48 k-points) and 9 s (192 k-points) on 4 vCPUs (AMD EPYC).", "Our DFT code, r²SCAN single point with band energies, 5 runs (8 atoms, 48 k-points): from 5 s (bands at 7 k-points) to 16 s (bands at 76 k-points) on 4 vCPUs (AMD EPYC), summing to 38 s.", "Our DFT code, HSE06 single point with band energies (8 atoms, 48 k-points, bands at 2 k-points): 20 s on 16 vCPUs (AMD EPYC).", "Our DFT code, r²SCAN single point with band energies (8 atoms, 5×5×5 k-mesh, bands at 4 k-points): 9 s on 4 vCPUs (Intel Xeon).", "Our DFT code, r²SCAN DFPT Γ-point phonons, permittivity and Born charges with their ground state (8 atoms, 72 k-points, further k-points of its own for the field's response): 40 s on 16 vCPUs (Intel Xeon).", "pydefect, finite-size charge corrections, 11 runs: 2 to 4 s each on 4 vCPUs (Intel Xeon), summing to 33 s.", "Its runs, timed or not, include those on the perfect crystal, and any on an element, but not those behind its hull of competing phases."]}}